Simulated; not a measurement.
{"formula": "Ca(NH3)2(BH4)2", "space_group": "Pbcn", "property": "lattice thermal conductivity", "of": {"temperature_K": 300}, "method": {"name": "the phonons' Boltzmann equation with three-phonon, four-phonon and isotope scattering, and wave-like tunnelling between branches, on forces from r²SCAN+rVV10", "program": "The DFT code, phono3py 4.13 and FourPhonon 1.3, with our own scripts for the force constants", "known_error": "In our tests near 300 K, some in PBEsol, crystals that were too anharmonic for this method or had imaginary modes came out at 0.3 to 4 times the measured value."}, "notes": ["The crystal is taken as perfectly ordered, and any mixing of its elements on one kind of site, as in a solid solution, would usually lower the conductivity, and greatly if their masses differ widely.", "Wavevectors q are in the reciprocal axes of the conventional cell.", "The remaining notes are on the crystal's structure and ground state.", "The gap in r²SCAN+rVV10 is typically 20 to 30% too narrow, by our tests."], "caution": "Some of these results are doubtful; see the notes after them.", "structure": {"cell": {"a": 6.371, "b": 8.074, "c": 12.039}, "sites": [["Ca", "4c", 0, 0.2483, 0.25], ["B", "8d", 0.2309, 0.4714, 0.6583], ["N", "8d", 0.2571, 0.2553, 0.9133], ["H", "8d", 0.0953, 0.4534, 0.1083], ["H", "8d", 0.1136, 0.2933, 0.886], ["H", "8d", 0.1022, 0.0193, 0.1085], ["H", "8d", 0.177, 0.3263, 0.6658], ["H", "8d", 0.2335, 0.1434, 0.9498], ["H", "8d", 0.2054, 0.1674, 0.4771], ["H", "8d", 0.2425, 0.0254, 0.7523]], "relaxed_in": "r²SCAN+rVV10", "starting_structure": "a calculated one from the Materials Project"}, "values": {"conductivity_W_per_m_K": null}, "ground_state": {"method": "r²SCAN+rVV10", "program": "dft", "energy_above_hull_meV_per_atom": 0, "magnetic_order": "none"}, "notes_on_the_results": {"notes": ["The conductivity isn't settled, since the calculation gives its phonons a mean width of 85.8% of their frequencies, counting none as over 100%, which is too wide for the method, whose limit is 8%. That width may be the method's error, since the crystal has stiff bonds, with phonons up to 3541 cm⁻¹, and where such bonds swing, as in a molecular ion, this method can overstate four-phonon scattering. Without four-phonon scattering, whose calculated rates are unsure once they are so high, the mean width would be 7.3%. The fitted force constants give no imaginary phonon.", "Much of the heat would pass by tunnelling between modes, which this method overestimates in a crystal of weakly bound layers, chains or molecules. The solution itself came to 2.45 W/(m K), as a mean over directions. That and the figures below may be far off, and count as no values. In our tests, crystals that were too anharmonic mostly came out at 0.4 to 0.9 times their measured conductivities, but CuI at 4 times. The force constants were fitted to the forces in 36 randomly displaced supercells, with Born charges found by perturbation theory with r²SCAN.", "By direction, the solution came to 2.21 W/(m K) along a, 2.84 along b and 2.31 along c. The lowest isn't settled, since much of it is tunnelling between modes, which this method overestimates across weakly bound layers or chains.", "The heat capacity is 2.19 MJ/(m³ K). In displacements as large as classical thermal motion's, the cubic forces are 19% of the harmonic ones. The strongest bonds set that figure, which says little of a loosely held atom. Over all the modes, most of which carry little heat, the phonons' widths are on average 85.8% of their frequencies, and would be 7.3% without four-phonon scattering. Four-phonon collisions make 85% of the scattering of those that carry the heat.", "Half of the heat is carried by phonons below 56 cm⁻¹, and nine tenths below 214, in a spectrum that reaches 3541 and whose widest gap runs from 2466 to 3422. Half is carried by free paths of over 1.1 nm, in modes that hold 0.14% of the heat capacity. Half is carried by phonons that are faster than 3.0 km/s, and half by those that live longer than 0.54 ps. These medians follow whichever modes still carry the heat, so more scattering can raise them.", "By frequency, in steps of 50 cm⁻¹ from zero, the shares of the heat are 42, 47, 0, 0, 1, 3 and 6%, with 1% above 350. By branch, counted from the lowest at each wavevector, the first 6 carry 27, 18, 38, 5, 1 and 0%, and the other 222 together 11%.", "These are the 8 modes with the largest shares of the heat on this mesh of 45 wavevectors, each with its number of equivalent wavevectors, its frequency, speed and lifetime, and their joint share: branch 3 at q = (1/5, 0, 0), ×2, 57 cm⁻¹, 4.9 km/s, 0.55 ps, 32.4%; branch 1 at q = (0, 0, 1/3), ×2, 22 cm⁻¹, 2.2 km/s, 1.4 ps, 14.8%; branch 2 at q = (0, 0, 1/3), ×2, 30 cm⁻¹, 3.0 km/s, 0.37 ps, 7.1%; branch 2 at q = (0, 1/3, 0), ×2, 44 cm⁻¹, 3.0 km/s, 0.17 ps, 5.7%; branch 4 at q = (0, 0, 1/3), ×2, 50 cm⁻¹, 4.5 km/s, 0.09 ps, 4.1%; branch 1 at q = (0, 1/3, 0), ×2, 41 cm⁻¹, 3.2 km/s, 0.10 ps, 3.8%; branch 1 at q = (1/5, 0, 0), ×2, 26 cm⁻¹, 2.7 km/s, 0.20 ps, 3.7%; branch 3 at q = (0, 0, 1/3), ×2, 39 cm⁻¹, 1.5 km/s, 0.95 ps, 3.3%. The modes nearest Γ also stand for the longer waves that the mesh misses, so their shares, and those of the lowest frequencies, depend on the mesh. The four-phonon rates are sampled at random, so the lifetime and share of a mode that is scattered mostly that way can be far off.", "It would be 31% higher without four-phonon scattering, the same with one isotope of each element, and the same by relaxation times. Tunnelling between modes gives 99% of it, or 2.4 W/(m K), which is left out of the shares of the heat above. In grains of 100 nm, whose walls scatter every phonon, it is 2.45 W/(m K), or 100% as much. That includes 2.4 W/(m K) of tunnelling, which was calculated again with the walls' scattering added to the modes' widths. Of the heat in those grains, tunnelling aside, half is carried below 56 cm⁻¹ and nine tenths below 221, and the lowest three branches carry 82%. Tunnelling isn't calculated again for the mean values without four-phonon scattering and with one isotope of each element, but is held at 2.4 W/(m K).", "By the fitted force constants, the lowest optical mode at Γ is 47 cm⁻¹, moving the atoms mostly along a, with 45% of its kinetic energy on Ca, 24% on N, 19% on B and 12% on H; and the lowest mode of the waves that double the cell, at q = (0, 0, 1/2), is 31 cm⁻¹, moving the atoms mostly along a, with 41% of its kinetic energy on Ca, 26% on N, 19% on B and 13% on H. Under 40 cm⁻¹ the fit can be off by tens of cm⁻¹, and can hide a weak instability. A mode can be low because its atoms are heavy, so these shares needn't show which atom is held most loosely.", "At 300 K its phonons are strongly damped. Heat then also shifts their frequencies, which is left out, and can change the value by a third or more. The widths and the four-phonon share may be too high, and the conductivity too low, since the crystal has stiff bonds, with phonons up to 3541 cm⁻¹, and where such bonds swing, as in a molecular ion, this method can overstate four-phonon scattering. Hydrogen's zero-point motion is large, and its effect on the force constants is left out. In our test, r²SCAN gave LiH 1.5 times its measured conductivity, and NaH 3 times a pressed pellet's.", "A separate calculation of its harmonic spectrum, by frozen waves, found no imaginary mode at its own wavevectors."]}, "run_times": {"this_property": ["Drawing of randomly displaced supercells: 13 s on 4 vCPUs (AMD EPYC).", "r²SCAN+rVV10 single point, 40 runs: from 9 s (228 atoms, 2 k-points) to 44 s (380 atoms, 6 k-points) on 16 vCPUs (AMD EPYC), summing to 11 min.", "r²SCAN DFPT permittivity and Born charges with their ground state (76 atoms, 18 k-points, further k-points of its own for the field's response): 19 s on 16 vCPUs (AMD EPYC).", "phono3py and FourPhonon, phonon Boltzmann transport with three-phonon scattering and randomly sampled four-phonon processes, after a fit of force constants to given forces (76 atoms, 45 three-phonon q-points): 20 min on 16 vCPUs (AMD EPYC).", "Together these used 8.4 vCPU-hours."]}}